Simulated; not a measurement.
{"formula": "Mo6Fe3NiN2", "space_group": "P2_1", "property": "electric field gradients and quadrupole couplings", "method": {"name": "r²SCAN", "program": "our DFT code", "known_error": "In our tests on 74 crystals, none a known magnet or with a U, 83 quadrupole couplings lay typically 10% from the measured ones, but small ones can be far off, and in four salts with nearly degenerate d orbitals Fe's Mössbauer splittings were mostly 1.6 to 3 times too large."}, "notes": ["The gradients are for atoms at rest. Vzz is the tensor's principal value of largest size. A coupling is the size of eQVzz/h, for the isotope's tabulated quadrupole moment Q (Stone, IAEA, INDC(NDS)-0833, 2021). A site's number counts its element's sites in the structure's order.", "The gradient at Ni is less sure than the known error says. In our repeats of gradients over 0.3 × 10²¹ V/m² that passed our other checks, our DFT code's and VASP's sizes differed by over a quarter at 17 of 48 sites of Ni and 12 of 44 of Ir, against 4% of all others.", "The gradients are those of the magnetic state, whose order, uneven filling of the orbitals or slight distortion can give a site a gradient or an asymmetry that the structure's symmetry forbids. Where it makes a site's atoms differ, the largest is given. An NQR line leaves out the hyperfine field of that order, which would split it.", "The remaining notes are on the crystal's structure and ground state.", "r²SCAN can give a metal moments that are too large, or that the real one lacks, and can choose the wrong order."], "caution": "Some of these results are doubtful; see the notes after them.", "values": {"sites": {"Mo1": {"Vzz_1e21_V_per_m2": 8.27, "asymmetry": 0.05, "isotope": "95Mo", "quadrupole_coupling_size_MHz": 4.4, "highest_NQR_line_MHz": 1.32}, "Mo2": {"Vzz_1e21_V_per_m2": 8.64, "asymmetry": 0.34, "isotope": "95Mo", "quadrupole_coupling_size_MHz": 4.6, "highest_NQR_line_MHz": 1.35}, "Mo3": {"Vzz_1e21_V_per_m2": 8.49, "asymmetry": 0.24, "isotope": "95Mo", "quadrupole_coupling_size_MHz": 4.51, "highest_NQR_line_MHz": 1.34}, "Mo4": {"Vzz_1e21_V_per_m2": 8.74, "asymmetry": 0.18, "isotope": "95Mo", "quadrupole_coupling_size_MHz": 4.65, "highest_NQR_line_MHz": 1.39}, "Mo5": {"Vzz_1e21_V_per_m2": 8.21, "asymmetry": 0.11, "isotope": "95Mo", "quadrupole_coupling_size_MHz": 4.37, "highest_NQR_line_MHz": 1.31}, "Mo6": {"Vzz_1e21_V_per_m2": 8.66, "asymmetry": 0.39, "isotope": "95Mo", "quadrupole_coupling_size_MHz": 4.61, "highest_NQR_line_MHz": 1.34}, "Fe1": {"Vzz_1e21_V_per_m2": -2.12, "asymmetry": 0.6}, "Fe2": {"Vzz_1e21_V_per_m2": 2.55, "asymmetry": 0.3}, "Fe3": {"Vzz_1e21_V_per_m2": -2.02, "asymmetry": 0.28}, "Ni": {"Vzz_1e21_V_per_m2": 0.21, "asymmetry": 0.91, "isotope": "61Ni", "quadrupole_coupling_size_MHz": 0.833, "highest_NQR_line_MHz": 0.471}, "N1": {"Vzz_1e21_V_per_m2": 0.19, "asymmetry": 0.84, "Vzz_axis": "towards a neighbouring Mo", "isotope": "14N", "quadrupole_coupling_size_MHz": 0.093, "highest_NQR_line_MHz": 0.09}, "N2": {"Vzz_1e21_V_per_m2": -0.16, "asymmetry": 0.53, "Vzz_axis": "towards a neighbouring Mo", "isotope": "14N", "quadrupole_coupling_size_MHz": 0.077, "highest_NQR_line_MHz": 0.068}}}, "structure": {"cell": {"a": 6.684, "b": 6.667, "c": 6.701, "beta": 90.74}, "sites": [["Mo", "2a", 0.0468, 0, 0.0462], ["Mo", "2a", 0.1264, 0.3262, 0.2998], ["Mo", "2a", 0.202, 0.5799, 0.6234], ["Mo", "2a", 0.2936, 0.6745, 0.1257], ["Mo", "2a", 0.3784, 0.9188, 0.7949], ["Mo", "2a", 0.4553, 0.2522, 0.5475], ["Fe", "2a", 0.0718, 0.198, 0.6791], ["Fe", "2a", 0.3201, 0.3044, 0.9311], ["Fe", "2a", 0.4289, 0.0531, 0.1818], ["Ni", "2a", 0.1831, 0.9442, 0.4337], ["N", "2a", 0.125, 0.7513, 0.8717], ["N", "2a", 0.3744, 0.5025, 0.3758]], "relaxed_in": "r²SCAN", "starting_structure": "a calculated one from the Materials Project"}, "ground_state": {"method": "r²SCAN", "program": "our DFT code", "energy_above_hull_meV_per_atom": 39, "magnetic_order": "ferromagnetic"}, "notes_on_the_results": {"notes": ["By Löwdin's projections, N1's p orbital along the axis of Vzz holds 1.37 electrons, and the two across it 1.38 each on average; N2's p orbital along the axis of Vzz holds 1.38 electrons, and the two across it 1.38 each on average. These counts move charge from anions to cations, so they compare only between sites with like neighbours, and to about 0.03 electron. In our tests an imbalance of under 0.2 electron followed the gradient poorly.", "At Mo1, Mo2, Mo3, Mo4, Mo5, Mo6, Fe1, Fe2, Fe3 and Ni, a coarser mesh of k-points may change the gradient by up to a quarter, or by 0.04 × 10²¹ V/m² where it is small.", "Where the asymmetry is near 1, Vzz's sign and axis say little."]}, "run_times": {"this_property": ["Our DFT code, r²SCAN single point with electric field gradients, 2 runs (24 atoms, spin-polarised): 7.7 min (288 k-points) and 25 min (640 k-points) on 16 vCPUs (Intel Xeon).", "Our DFT code, r²SCAN single point (24 atoms, 288 k-points, spin-polarised): 8.8 min on 16 vCPUs (Intel Xeon).", "Together these used 11 vCPU-hours."]}}